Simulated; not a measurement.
{"formula": "Ba3Mg4Si4", "space_group": "Immm", "property": "Bader charges", "method": {"name": "r²SCAN, with Bader's analysis of the density", "program": "our DFT code", "known_error": "In our tests on over 100 crystals, our DFT code's and VASP's mean charges of an element differed by 0.01 e in the median, and by about 0.3 e at most, in perchlorates, where our DFT code's match a calculation with all the electrons."}, "notes": ["Sites are numbered by element in the order of the structure's list, and are given only where an element's atoms differ by 0.05 e or more.", "A Bader charge is not an oxidation state: in a salt it's usually smaller, and in an alloy it also counts how the atoms share the space.", "Our own script averages the atoms' charges, and gives any maximum of the density on a bond between two like atoms of a non-metal or metalloid to those atoms.", "Electrons between the atoms, as in an electride, count as an atom's unless the density has a maximum there."], "structure": {"cell": {"a": 4.896, "b": 7.414, "c": 15.754}, "sites": [["Ba", "2a", 0, 0, 0], ["Ba", "4j", 0.5, 0, 0.3786], ["Mg", "8l", 0, 0.2966, 0.3296], ["Si", "4h", 0, 0.1666, 0.5], ["Si", "4i", 0, 0, 0.2172]], "relaxed_in": "r²SCAN", "starting_structure": "a calculated one from the Alexandria database"}, "values": {"mean_charges_e": {"Ba": 1.12, "Mg": 1.44, "Si": -2.28}, "charges_of_unlike_sites_e": {"Ba1": 1.24, "Ba2": 1.07, "Si1": -1.78, "Si2": -2.78}, "mean_basin_volumes_Å3": {"Ba": 27.6, "Mg": 8.6, "Si": 42.2}}, "ground_state": {"method": "r²SCAN", "program": "our DFT code", "energy_above_hull_meV_per_atom": 61, "magnetic_order": "none"}, "run_times": {"this_property": ["Our DFT code, r²SCAN single point with Bader charges (11 atoms, 320 k-points): 29 s on 4 vCPUs (AMD EPYC)."]}}